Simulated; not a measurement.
{"formula": "Rb2BaCaCl6", "space_group": "P2_1/c", "property": "relaxed structure and formation energy", "method": {"name": "r²SCAN+rVV10", "program": "dft"}, "notes": ["A learned potential took the relaxation's first steps, and DFT finished it. No distortion of lower symmetry was looked for, except any that an order of spins or orbitals brings, so the crystal may be unstable against one.", "The hull is built from a list of measured and predicted phases of these elements, in the same method. Most of those were relaxed by a learned potential and then loosely by DFT, which in a few left the potential's cell as it was.", "A label such as Cl1 counts that element's sites, in the structure's order.", "The formation energy is relative to bcc Rb, bcc Ba, fcc Ca and Cl₂ molecules.", "Our list of phases has no other structure of this formula, so none was compared.", "The gap of a halide in r²SCAN+rVV10 is typically 25 to 35% too narrow, by our tests."], "structure": {"cell": {"a": 7.516, "b": 8.002, "c": 13.178, "beta": 124.28}, "sites": [["Rb", "4e", 0.2775, 0.0746, 0.7512], ["Ba", "2a", 0, 0, 0], ["Ca", "2d", 0.5, 0, 0.5], ["Cl", "4e", 0.1531, 0.0376, 0.2651], ["Cl", "4e", 0.261, 0.6844, 0.0553], ["Cl", "4e", 0.3833, 0.211, 0.0598]], "relaxed_in": "r²SCAN+rVV10", "before_relaxation": {"source": "a calculated one from the Alexandria database", "space_group": "P2_1/c", "cell": {"a": 7.77, "b": 8.085, "c": 13.498, "beta": 124.67}, "sites": [["Rb", "4e", 0.2723, 0.0625, 0.7501], ["Ba", "2a", 0, 0, 0], ["Ca", "2d", 0.5, 0, 0.5], ["Cl", "4e", 0.1574, 0.0388, 0.2651], ["Cl", "4e", 0.2707, 0.6925, 0.054], ["Cl", "4e", 0.3724, 0.2186, 0.0597]]}}, "values": {"formation_energy_eV_per_atom": -2.644, "energy_above_hull_meV_per_atom": 47, "cohesive_energy_eV_per_atom": 4.04, "band_gap_eV": 6.02, "gap_is_direct": false, "least_direct_gap_eV": 6.05, "density_g_per_cm3": 2.85, "volume_Å3_per_atom": 32.74, "magnetic_order": "none", "dimensions_of_bonding": 3, "is_polar": false, "nearest_neighbours_Å": {"Ca–Cl": 2.72, "Ba–Cl": 3.01, "Rb–Cl": 3.25}, "neighbours": {"Rb": "8 Cl at 3.25 to 3.88 Å [1 more Cl at 4.49 Å]", "Ba": "6 Cl (2 at 3.01, 2 at 3.02 and 2 at 3.04 Å) [BaCl₆ octahedron]", "Ca": "6 Cl (4 at 2.72 and 2 at 2.74 Å) [CaCl₆ octahedron]", "Cl1": "1 Ca at 2.72 Å, 1 Ba at 3.01 Å and 2 Rb at 3.25 and 3.28 Å", "Cl2": "1 Ca at 2.72 Å, 1 Ba at 3.02 Å and 3 Rb (1 at 3.26, 1 at 3.51 and 1 at 3.88 Å)", "Cl3": "1 Ca at 2.74 Å, 1 Ba at 3.04 Å and 3 Rb (1 at 3.28, 1 at 3.49 and 1 at 3.84 Å)"}, "lowest_mixture_of_other_formulas": [{"formula": "Rb4CaCl6", "space_group": "R-3c", "share_of_atoms": 0.367, "formation_energy_eV_per_atom": -2.455, "structure_is_from": "Alexandria"}, {"formula": "RbCaCl3", "space_group": "Pnma", "share_of_atoms": 0.333, "formation_energy_eV_per_atom": -2.646, "structure_is_from": "Alexandria"}, {"formula": "BaCl2", "space_group": "Pnma", "share_of_atoms": 0.3, "formation_energy_eV_per_atom": -3.03, "structure_is_from": "the Materials Project"}], "energy_above_that_mixture_meV_per_atom": 47}, "notes_on_the_results": {"notes": ["Through its 6 Cl, Ba shares corners with 6 Ca. Through its 6 Cl, Ca shares corners with 6 Ba. That count leaves out Rb.", "No moments survive from a start with parallel spins.", "The band gap is indirect, from the zone-boundary point k = (0.5, 0, 0) to Γ. The least direct gap lies at Γ. Here k is in the reciprocal axes of the conventional cell."], "on_the_method": {"known_error": "On compounds with a large volume per atom in our tests, it missed measured formation enthalpies by 0.06 eV per atom and volumes by 1.7% on average. Its competing phases and elements may have used any of our builds. Put on one zero, their energies agreed within 0.13 meV per atom in nine of ten, but about one magnetic run in fifty ended in another state."}}, "run_times": {"relaxation_and_ground_state": ["The learned potential PET-MAD, first guess at the structure, which DFT may not use (20 atoms): 14 s on 4 vCPUs (AMD EPYC).", "r²SCAN+rVV10 single point, 2 runs (20 atoms): 13 s (75 k-points) and 15 s (18 k-points, spin-polarised) on 16 vCPUs (Intel Xeon).", "r²SCAN+rVV10 relaxation (20 atoms, 18 k-points, 5 steps): 17 s on 16 vCPUs (Intel Xeon).", "r²SCAN+rVV10 single point with band energies, 2 runs (20 atoms, 18 k-points): 12 s (bands at 34 k-points) and 22 s (bands at 69 k-points) on 16 vCPUs (Intel Xeon).", "Together these used 22 vCPU-minutes."]}}